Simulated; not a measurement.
{"formula": "La2TaMoN5", "space_group": "P2_1", "property": "Bader charges", "method": {"name": "r²SCAN, with Bader's analysis of the density", "program": "our DFT code", "known_error": "In our tests on over 100 crystals, our DFT code's and VASP's mean charges of an element differed by 0.01 e in the median, and by about 0.3 e at most, in perchlorates, where our DFT code's match a calculation with all the electrons."}, "notes": ["Sites are numbered by element in the order of the structure's list, and are given only where an element's atoms differ by 0.05 e or more.", "A Bader charge is not an oxidation state: in a salt it's usually smaller, and in an alloy it also counts how the atoms share the space.", "Our own script averages the atoms' charges, and gives any maximum of the density on a bond between two like atoms of a non-metal or metalloid to those atoms.", "Electrons between the atoms, as in an electride, count as an atom's unless the density has a maximum there.", "The values leave out spin–orbit coupling."], "caution": "The crystal's structure or ground state is in some doubt; see the notes after the results.", "values": {"mean_charges_e": {"La": 1.91, "Ta": 2.34, "Mo": 1.81, "N": -1.59}, "charges_of_unlike_sites_e": {"N1": -1.53, "N2": -1.64, "N3": -1.63, "N4": -1.68, "N5": -1.49}, "mean_basin_volumes_Å3": {"La": 18.3, "Ta": 11.2, "Mo": 12.1, "N": 13.7}}, "structure": {"cell": {"a": 3.497, "b": 10.803, "c": 6.97, "beta": 102.82}, "sites": [["La", "2a", 0.049, 0, 0.2198], ["La", "2a", 0.067, 0.3688, 0.2814], ["Ta", "2a", 0.3473, 0.6635, 0.4236], ["Mo", "2a", 0.3984, 0.2134, 0.9262], ["N", "2a", 0.1015, 0.6289, 0.1024], ["N", "2a", 0.3843, 0.0042, 0.5588], ["N", "2a", 0.2069, 0.2672, 0.6203], ["N", "2a", 0.4439, 0.6783, 0.7236], ["N", "2a", 0.5068, 0.8779, 1.0073]], "relaxed_in": "r²SCAN", "starting_structure": "a calculated one from the Alexandria database"}, "ground_state": {"method": "r²SCAN", "program": "our DFT code", "energy_above_hull_meV_per_atom": 100, "magnetic_order": "none"}, "notes_on_the_results": {"notes": ["The remaining notes are on the crystal's structure and ground state.", "The crystal's relaxation moved far from the starting structure.", "The ground state's bands, in r²SCAN, touch or overlap only slightly, and that functional can close a real gap."]}, "run_times": {"this_property": ["Our DFT code, r²SCAN single point with Bader charges (18 atoms, 392 k-points): 66 s on 16 vCPUs (Intel Xeon)."]}}